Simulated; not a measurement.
{"formula": "CsAt2", "space_group": "I4/mmm", "property": "refractive index and optical absorption", "method": {"name": "r²SCAN with spin–orbit coupling, by independent particles, with the shift that would give HSE06's gap without the coupling, and without excitons, local fields or phonons", "program": "dft", "known_error": "In our tests it missed 15 measured gaps of compounds of Tl, Pb or Bi by 0.4 eV on average, mostly too low, and eight refractive indices were 4% too high."}, "notes": ["Each transition is smeared by 0.1 eV, which limits how well an onset is placed.", "The remaining notes are on the crystal's structure and ground state.", "Nearly all the compounds of At from which the hull is built are copies of like elements' compounds, so a missing competing phase is likelier than usual.", "Spin–orbit coupling, left out unless a result names it, is strong in At. In our r²SCAN tests it raised four astatides' formation energies by 0.2 eV per At atom, lowered KAtF₄'s by as much, and narrowed the astatides' gaps by up to 0.9 eV.", "The gap in r²SCAN+rVV10 is typically 20 to 30% too narrow, by our tests.", "With spin–orbit coupling a gap in r²SCAN+rVV10 is usually too narrow, so it needn't be nearer the real one than the gap without."], "structure": {"cell": {"a": 5.148, "c": 25.026}, "sites": [["Cs", "4e", 0, 0, 0.1415], ["At", "4e", 0, 0, 0.3031], ["At", "4e", 0, 0, 0.4386]], "relaxed_in": "r²SCAN+rVV10", "starting_structure": "a guess, made by putting other elements into another crystal's structure, with its cell estimated from like compounds, by learned potentials and a fit to DFT's volumes"}, "values": {"refractive_index_at_long_wavelengths": 2.53, "electronic_permittivity": 7.29, "refractive_index_at_589_nm": 1.74, "refractive_index_at_589_nm_by_polarisation": {"across c": 1.91, "along c": 1.42}, "birefringence_at_long_wavelengths": 1.973, "birefringence_at_589_nm": 0.493, "abbe_number": null, "onset_of_direct_absorption_at_1_per_μm_eV": 1.3, "onset_above_band_gap_eV": 0.02, "onset_of_direct_absorption_at_10_per_μm_eV": 1.49, "direct_absorption_at_589_nm_per_μm": 39, "efficiency_of_an_ideal_solar_cell_0.5_μm_thick_by_direct_absorption_percent": 32.4}, "ground_state": {"method": "r²SCAN+rVV10", "program": "dft", "energy_above_hull_meV_per_atom": 33, "magnetic_order": "none"}, "notes_on_the_results": {"notes": ["Every transition is moved up by 0.27 eV, which without the coupling would make the least direct gap 1.86 eV, as in HSE06. The coupling narrows r²SCAN's least direct gap by 0.57 eV, to 1.01 eV, which the shift makes 1.28 eV. It narrows r²SCAN's band gap by 0.50 eV, and the same change turns the 1.78 eV in HSE06 into 1.28 eV.", "Some polarisation reaches 1 per μm at 1.28 eV, and at 1.40 eV all of them do, a spread of 0.12 eV. By axis, it is first reached at 1.40 eV across c and 1.28 eV along c.", "Up to 8 eV, the mean ε₂, smoothed by 0.1 eV, has peaks of 19 at 1.8 eV and 4.6 at 6.6 eV.", "Light of 589 nm lies above the direct gap, so the index there is the real part of a complex one, which we haven't tested and which can change fast with the wavelength. The mean index doesn't rise from 656 nm to 486, where it is 2.94 and 1.47, so it has no Abbe number.", "The mean indices, the absorption, its onsets and the efficiency are from n and k averaged over the three principal polarisations, whose permittivities are the eigenvalues of the complex tensor. The electronic permittivity is the mean of those eigenvalues in the static limit, and so needn't be the mean index squared. At 589 nm the three polarisations have indices of 1.42, 1.91 and 1.91, and coefficients 4πk/λ of 113, 2.0 and 2.0 per μm. Where the polarisations differ much, a real film or powder can be far from their mean, depending on its grains' size and orientation. For the first polarisation, ε₁ is negative, and a flat face would reflect 83% of the light, so the coefficient says how fast light dies away inside the crystal, and not how much of a beam is absorbed. Strong transitions at lower photon energies push at least one polarisation's ε₁ near or below zero there. Local fields and those transitions' lifetimes would move and weaken that resonance, so the values at this wavelength are only rough.", "Sunlight (AM1.5G) offers 36.3 mA/cm² above the band gap of 1.28 eV, of which a film 500 nm thick on a mirror, with no reflection at its front, absorbs 35.8. With only the radiative loss of a perfect absorber with that gap, a film's efficiency would be 32.4%.", "Without the coupling, by the same functional and shift, absorption would reach 1 per μm at 1.86 eV, which is 0.08 eV above its band gap of 1.78 eV; the spread between polarisations would be 0.16 eV; at 589 nm the absorption would be 24 per μm and the index 3.53; a film's efficiency would be 24.6%.", "The remaining notes are on the crystal's structure and ground state.", "The crystal's relaxation began in space group P-1 with 6 atoms in the primitive cell, and ended within 0.03 Å of the higher symmetry of space group I4/mmm."]}, "run_times": {"this_property": ["r²SCAN single point, 2 runs (6 atoms): 18 s (32 k-points) and 87 s (147 k-points) on 4 vCPUs (Intel Xeon).", "r²SCAN single point with band energies (6 atoms, 32 k-points, bands at 135 k-points): 13 s on 16 vCPUs (Intel Xeon).", "r²SCAN single point with band energies, 2 runs (6 atoms, 32 k-points): 30 s (bands at 15 k-points) and 43 s (bands at 52 k-points) on 4 vCPUs (Intel Xeon).", "HSE06 single point with band energies (6 atoms, 50 k-points, bands at 8 k-points): 40 s on 32 vCPUs (Intel Xeon).", "r²SCAN+SOC single point with band energies (6 atoms, 32 k-points, with a search for the band edges over many further k-points): 3.0 min on 16 vCPUs (Intel Xeon).", "r²SCAN+SOC single point with independent-particle optics (6 atoms, 60 k-points, 480-point k-mesh for the optics, 108 empty bands): 48 min on 16 vCPUs (Intel Xeon).", "r²SCAN single point with independent-particle optics (6 atoms, 60 k-points, 480-point k-mesh for the optics, 54 empty bands): 2.9 min on 16 vCPUs (Intel Xeon).", "r²SCAN single point with independent-particle optics (6 atoms, 60 k-points, 54 empty bands, k·p interpolation between the k-points): 24 min on 4 vCPUs (Intel Xeon).", "Together these used 17 vCPU-hours."]}}